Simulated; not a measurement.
{"formula": "PdPtAu2", "space_group": "R3m", "property": "relaxed structure and formation energy", "method": {"name": "r²SCAN", "program": "dft", "known_error": "On alloys and other crystals with few anions or none in our tests, it missed measured formation enthalpies by 0.05 eV per atom and volumes by 1.5% on average. Its competing phases and elements may have used any of our builds. Put on one zero, their energies agreed within 0.13 meV per atom in nine of ten, but about one magnetic run in fifty ended in another state."}, "notes": ["A learned potential took the relaxation's first steps, and DFT finished it. No distortion of lower symmetry was looked for, except any that an order of spins or orbitals brings, so the crystal may be unstable against one.", "The values with spin–orbit coupling rest on a further run, with no atom moved. All the others leave it out.", "The hull is built from a list of measured and predicted phases of these elements, in the same method. Most of those were relaxed by a learned potential and then loosely by DFT, which in a few left the potential's cell as it was.", "In our tests the cohesive energies of 22 transition metals missed by 0.4 eV per atom on average, and a compound carries its elements' errors in proportion.", "The states at the Fermi level are averaged over about 0.1 eV.", "A label such as Au1 counts that element's sites, in the structure's order.", "The formation energy is relative to fcc Pd (ferromagnetic in r²SCAN, unlike the real metal; the moments lower that metal by about 10 meV per Pd atom), fcc Pt and fcc Au.", "Our list of phases has no other structure of this formula, so none was compared."], "structure": {"cell": {"a": 2.822, "c": 28.309}, "sites": [["Pd", "3a", 0, 0, 0], ["Pt", "3a", 0, 0, 0.1672], ["Au", "3a", 0, 0, 0.4156], ["Au", "3a", 0, 0, 0.585]], "relaxed_in": "r²SCAN", "before_relaxation": {"source": "a calculated one from the Alexandria database", "space_group": "R3m", "cell": {"a": 2.847, "c": 28.59}, "sites": [["Pd", "3a", 0, 0, 0], ["Pt", "3a", 0, 0, 0.1672], ["Au", "3a", 0, 0, 0.4156], ["Au", "3a", 0, 0, 0.5848]]}}, "values": {"formation_energy_eV_per_atom": -0.012, "energy_above_hull_meV_per_atom": 66, "cohesive_energy_eV_per_atom": 4.17, "band_gap_eV": 0.0, "states_at_fermi_level_per_eV_per_atom": 0.51, "unenhanced_sommerfeld_coefficient_mJ_per_K2_per_mol_of_atoms": 1.2, "density_g_per_cm3": 17.75, "volume_Å3_per_atom": 16.26, "magnetic_order": "none", "formation_energy_with_spin_orbit_eV_per_atom": -0.02, "band_gap_with_spin_orbit_eV": 0.0, "states_at_fermi_level_with_spin_orbit_per_eV_per_atom": 0.53, "dimensions_of_bonding": 3, "is_polar": true, "nearest_neighbours_Å": {"Au–Au": 2.82, "Pd–Pd": 2.82, "Pt–Pt": 2.82}, "neighbours": {"Pd": "6 Pd at 2.82 Å and 6 Au (3 at 2.83 and 3 at 2.84 Å) [cuboctahedron]", "Pt": "6 Pt at 2.82 Å and 6 Au (3 at 2.89 and 3 at 2.90 Å) [anticuboctahedron]", "Au1": "6 Au at 2.82 Å, 3 Pd at 2.84 Å and 3 Pt at 2.90 Å [anticuboctahedron]", "Au2": "6 Au at 2.82 Å, 3 Pd at 2.83 Å and 3 Pt at 2.89 Å [cuboctahedron]"}, "lowest_mixture_of_other_formulas": [{"formula": "Pd4Au7", "space_group": "P-1", "share_of_atoms": 0.5, "formation_energy_eV_per_atom": -0.107, "structure_is_by_analogy": true}, {"formula": "Pd3Au8", "space_group": "C2/m", "share_of_atoms": 0.25, "formation_energy_eV_per_atom": -0.099, "structure_is_from": "Alexandria"}, {"formula": "Pt", "share_of_atoms": 0.25}], "energy_above_that_mixture_meV_per_atom": 66}, "notes_on_the_results": {"notes": ["No lower state came from starting with parallel or opposed spins. The first, coarse run had moments, which died in the relaxation."]}, "run_times": {"relaxation_and_ground_state": ["The learned potential PET-MAD, first guess at the structure, which DFT may not use (4 atoms): 17 s on 4 vCPUs (AMD EPYC).", "r²SCAN single point, 8 runs: from 6 s (4 atoms, 128 k-points, spin-polarised) to 17 s (8 atoms, 361 k-points, spin-polarised, light settings) on 4 vCPUs (AMD EPYC), summing to 75 s.", "r²SCAN single point, 2 runs (8 atoms, 392 k-points, spin-polarised, light settings): 13 to 17 s each on 16 vCPUs (AMD EPYC).", "r²SCAN relaxation, 2 runs (4 atoms, 675 k-points, spin-polarised, 4 steps): 18 to 21 s each on 4 vCPUs (AMD EPYC).", "r²SCAN relaxation (4 atoms, 3,456 k-points, 5 steps): 14 s on 16 vCPUs (Intel Xeon).", "r²SCAN single point with band energies (4 atoms, 784 k-points, bands at 338 k-points): 18 s on 4 vCPUs (AMD EPYC).", "r²SCAN single point with density of states (4 atoms, 2,000 k-points): 19 s on 4 vCPUs (AMD EPYC).", "r²SCAN+SOC single point with density of states (4 atoms, 2,000 k-points): 23 s on 16 vCPUs (Intel Xeon).", "Together these used 29 vCPU-minutes."]}}